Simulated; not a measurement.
{"material": "amorphous Al₀.₉B₀.₁O₁.₅ on GaN", "family": "amorphous insulators on GaN and silicon carbide", "design": {"channel": "GaN", "host": "Al", "guest": "B", "share": 0.1, "nitrogen": 0}, "what": "one periodic stack of amorphous Al₀.₉B₀.₁O₁.₅ and GaN(0001), with two interfaces", "formula": "Al47Ga120B5H18N120O87", "method": "Quenched from the melt with the learned potential PET-MAD, and partly relaxed in r²SCAN with the channel's inner planes held. The barriers use this stack's line-up, HSE06 edges for the channel, and dielectric-dependent PBE0 edges for the vibrating glass. The channel is two mirrored halves, whose backs are capped with hydrogen and face each other across a gap.", "check_against_measurements": {"summary": "Barriers for holes were compared with 18 photoemission values from three groups, mostly of simple oxides on GaN. A change of insulator within one group's values was 0.63 eV off, against 1.03 eV for predicting no change, but among the metal oxides alone it was hardly better than predicting no change. Barriers for electrons failed the same check (1.6 eV off, no better than no change), and oxynitrides, the interface's own dipole and the other properties are unchecked.", "properties": {"barrier for holes": {"bar": "missed, with an error in a change of 0.63 eV, where 0.5 was allowed and predicting no change gives 1.03", "least_change_taken_as_resolved": "0.65 eV"}}, "failed": {"barrier for electrons": "an error in a change of 1.63 eV, against a bar of 0.50 and 1.60 for predicting no change"}}, "known_limit": "Against 12 measured cases on GaN and SiC, ten of this method's conduction edges were within about 0.8 eV, as often high as low. MgO's was about 3 eV too low, and that of an oxide of Al and Ti 1.5 eV too high. So a change in the barrier for electrons between insulators was no better than predicting none.", "caveats": ["By our own rule, a cell is partly crystallised if its cations' strongest Bragg peak is over half a perfect crystal's. Glassy ones have 0.15 to 0.4 of it, and some lie between.", "The hybrid's gaps of these glasses can miss those of real films by about 2 eV either way. Silica's is 9.9 eV against a measured 8.9 (Afanas'ev and Stesmans, 2000), and MgO's barriers on GaN are 2.3 eV for holes and 0.1 for electrons, against a measured 1.2 and 2.8 (Supardan and colleagues, 2019)."], "against_photoemission": "This very pair wasn't compared. In the check's Al₂O₃ on GaN, the insulator's conduction edge over the channel's valence edge is 0.13 eV above the median of 3 series of measurements (whose values span 0.8 eV), and the barrier for holes is within 0.1 eV of the median of 2 series of measurements (whose values span 0.8 eV). This design may miss by another amount.", "quench_ps": 13.8, "partly_crystallised": false, "strongest_bragg_peak_of_the_cations": 0.146, "barriers_ev": {"electrons": 2.206, "holes": 2.007}, "r2scan_gap_at_one_k_point_ev": 1.39, "largest_force_left_ev_angstrom": 0.041, "structure_from_learned_potential": {"lattice_angstrom": [[9.567, 5.524, 0.0], [-9.567, 5.524, 0.0], [0.0, 0.0, 46.807]], "sites_fractional": [["Ga", 0.9998, 0.4963, 0.595], ["Ga", 0.175, 0.841, 0.5962], ["Ga", 0.9942, 0.9959, 0.5972], ["Ga", 0.17, 0.3349, 0.6023], ["Ga", 0.3338, 0.6634, 0.6007], ["Ga", 0.339, 0.1713, 0.598], ["Ga", 0.5042, 0.4984, 0.6015], ["Ga", 0.6618, 0.829, 0.5996], ["Ga", 0.4988, 0.9989, 0.5976], ["Ga", 0.6724, 0.3372, 0.5994], ["Ga", 0.8357, 0.6643, 0.5989], ["Ga", 0.8317, 0.1597, 0.5981], ["N", 0.1702, 0.6675, 0.585], ["N", 0.3383, 0.006, 0.5835], ["N", 0.1655, 0.1653, 0.5871], ["N", 0.3378, 0.4999, 0.587], ["N", 0.4951, 0.8297, 0.5853], ["N", 0.5058, 0.3371, 0.5851], ["N", 0.6687, 0.6655, 0.5866], ["N", 0.8284, 0.9941, 0.5839], ["N", 0.6687, 0.1679, 0.5862], ["N", 0.8345, 0.5008, 0.584], ["N", 0.002, 0.8329, 0.5857], ["N", 0.0003, 0.327, 0.5859], ["Ga", 0.1685, 0.6672, 0.5435], ["Ga", 0.3345, 0.0013, 0.5428], ["Ga", 0.1668, 0.1672, 0.5445], ["Ga", 0.3344, 0.5002, 0.5449], ["Ga", 0.4989, 0.8322, 0.5439], ["Ga", 0.5012, 0.3347, 0.544], ["Ga", 0.6663, 0.6661, 0.5446], ["Ga", 0.832, 0.9988, 0.5431], ["Ga", 0.6671, 0.1674, 0.544], ["Ga", 0.8326, 0.5001, 0.543], ["Ga", 0.9998, 0.8329, 0.5436], ["Ga", 0.0005, 0.3315, 0.5439], ["N", 0.0, 0.5, 0.5303], ["N", 0.1667, 0.8333, 0.5303], ["N", 0.0, 0.0, 0.5303], ["N", 0.1667, 0.3333, 0.5303], ["N", 0.3333, 0.6667, 0.5303], ["N", 0.3333, 0.1667, 0.5303], ["N", 0.5, 0.5, 0.5303], ["N", 0.6667, 0.8333, 0.5303], ["N", 0.5, 0.0, 0.5303], ["N", 0.6667, 0.3333, 0.5303], ["N", 0.8333, 0.6667, 0.5303], ["N", 0.8333, 0.1667, 0.5303], ["Ga", 0.0, 0.5, 0.4885], ["Ga", 0.1667, 0.8333, 0.4885], ["Ga", 0.0, 0.0, 0.4885], ["Ga", 0.1667, 0.3333, 0.4885], ["Ga", 0.3333, 0.6667, 0.4885], ["Ga", 0.3333, 0.1667, 0.4885], ["Ga", 0.5, 0.5, 0.4885], ["Ga", 0.6667, 0.8333, 0.4885], ["Ga", 0.5, 0.0, 0.4885], ["Ga", 0.6667, 0.3333, 0.4885], ["Ga", 0.8333, 0.6667, 0.4885], ["Ga", 0.8333, 0.1667, 0.4885], ["N", 0.1667, 0.6667, 0.4748], ["N", 0.3333, 1.0, 0.4748], ["N", 0.1667, 0.1667, 0.4748], ["N", 0.3333, 0.5, 0.4748], ["N", 0.5, 0.8333, 0.4748], ["N", 0.5, 0.3333, 0.4748], ["N", 0.6667, 0.6667, 0.4748], ["N", 0.8333, 1.0, 0.4748], ["N", 0.6667, 0.1667, 0.4748], ["N", 0.8333, 0.5, 0.4748], ["N", 0.0, 0.8333, 0.4748], ["N", 1.0, 0.3333, 0.4748], ["Ga", 0.1667, 0.6667, 0.433], ["Ga", 0.3333, 1.0, 0.433], ["Ga", 0.1667, 0.1667, 0.433], ["Ga", 0.3333, 0.5, 0.433], ["Ga", 0.5, 0.8333, 0.433], ["Ga", 0.5, 0.3333, 0.433], ["Ga", 0.6667, 0.6667, 0.433], ["Ga", 0.8333, 1.0, 0.433], ["Ga", 0.6667, 0.1667, 0.433], ["Ga", 0.8333, 0.5, 0.433], ["Ga", 0.0, 0.8333, 0.433], ["Ga", 1.0, 0.3333, 0.433], ["N", 0.0, 0.5, 0.4193], ["N", 0.1667, 0.8333, 0.4193], ["N", 0.0, 0.0, 0.4193], ["N", 0.1667, 0.3333, 0.4193], ["N", 0.3333, 0.6667, 0.4193], ["N", 0.3333, 0.1667, 0.4193], ["N", 0.5, 0.5, 0.4193], ["N", 0.6667, 0.8333, 0.4193], ["N", 0.5, 0.0, 0.4193], ["N", 0.6667, 0.3333, 0.4193], ["N", 0.8333, 0.6667, 0.4193], ["N", 0.8333, 0.1667, 0.4193], ["Ga", 0.0, 0.5, 0.3775], ["Ga", 0.1667, 0.8333, 0.3775], ["Ga", 0.0, 0.0, 0.3775], ["Ga", 0.1667, 0.3333, 0.3775], ["Ga", 0.3333, 0.6667, 0.3775], ["Ga", 0.3333, 0.1667, 0.3775], ["Ga", 0.5, 0.5, 0.3775], ["Ga", 0.6667, 0.8333, 0.3775], ["Ga", 0.5, 0.0, 0.3775], ["Ga", 0.6667, 0.3333, 0.3775], ["Ga", 0.8333, 0.6667, 0.3775], ["Ga", 0.8333, 0.1667, 0.3775], ["N", 0.1667, 0.6667, 0.3638], ["N", 0.3333, 1.0, 0.3638], ["N", 0.1667, 0.1667, 0.3638], ["N", 0.3333, 0.5, 0.3638], ["N", 0.5, 0.8333, 0.3638], ["N", 0.5, 0.3333, 0.3638], ["N", 0.6667, 0.6667, 0.3638], ["N", 0.8333, 1.0, 0.3638], ["N", 0.6667, 0.1667, 0.3638], ["N", 0.8333, 0.5, 0.3638], ["N", 0.0, 0.8333, 0.3638], ["N", 1.0, 0.3333, 0.3638], ["H", 0.3333, 1.0, 0.342], ["H", 0.1667, 0.1667, 0.342], ["H", 0.3333, 0.5, 0.342], ["H", 0.5, 0.8333, 0.342], ["H", 0.6667, 0.6667, 0.342], ["H", 0.6667, 0.1667, 0.342], ["H", 0.8333, 0.5, 0.342], ["H", 0.0, 0.8333, 0.342], ["H", 1.0, 0.3333, 0.342], ["Ga", 0.9963, 0.4973, 0.0014], ["Ga", 0.1659, 0.832, 0.0007], ["Ga", 0.9975, 0.0003, 1.0], ["Ga", 0.1688, 0.3302, 0.9987], ["Ga", 0.3297, 0.6665, 0.0021], ["Ga", 0.3308, 0.1619, 0.0009], ["Ga", 0.4998, 0.5022, 0.003], ["Ga", 0.6629, 0.8321, 0.9975], ["Ga", 0.5014, 0.9997, 0.9993], ["Ga", 0.6643, 0.3316, 0.9987], ["Ga", 0.8275, 0.6641, 0.9984], ["Ga", 0.832, 0.1705, 0.9975], ["N", 0.1624, 0.6654, 0.0147], ["N", 0.331, 0.9973, 0.0145], ["N", 0.1654, 0.1651, 0.0138], ["N", 0.3306, 0.4981, 0.0143], ["N", 0.4987, 0.8318, 0.0135], ["N", 0.498, 0.3312, 0.0132], ["N", 0.6667, 0.6689, 0.0144], ["N", 0.8306, 0.0018, 0.0121], ["N", 0.6654, 0.1682, 0.0136], ["N", 0.829, 0.4992, 0.0136], ["N", 0.9962, 0.8308, 0.0121], ["N", 0.0048, 0.3335, 0.0131], ["Ga", 0.166, 0.6666, 0.056], ["Ga", 0.3335, 0.9995, 0.0556], ["Ga", 0.1666, 0.1669, 0.0554], ["Ga", 0.3323, 0.4992, 0.0558], ["Ga", 0.5008, 0.8337, 0.0551], ["Ga", 0.5004, 0.3326, 0.0553], ["Ga", 0.6676, 0.6682, 0.0555], ["Ga", 0.8324, 0.0005, 0.0543], ["Ga", 0.6668, 0.1671, 0.0549], ["Ga", 0.8323, 0.5, 0.0552], ["Ga", 0.9992, 0.8327, 0.0548], ["Ga", 0.0008, 0.3327, 0.0549], ["N", 0.0, 0.5, 0.0692], ["N", 0.1667, 0.8333, 0.0692], ["N", 0.0, 0.0, 0.0692], ["N", 0.1667, 0.3333, 0.0692], ["N", 0.3333, 0.6667, 0.0692], ["N", 0.3333, 0.1667, 0.0692], ["N", 0.5, 0.5, 0.0692], ["N", 0.6667, 0.8333, 0.0692], ["N", 0.5, 0.0, 0.0692], ["N", 0.6667, 0.3333, 0.0692], ["N", 0.8333, 0.6667, 0.0692], ["N", 0.8333, 0.1667, 0.0692], ["Ga", 0.0, 0.5, 0.111], ["Ga", 0.1667, 0.8333, 0.111], ["Ga", 0.0, 0.0, 0.111], ["Ga", 0.1667, 0.3333, 0.111], ["Ga", 0.3333, 0.6667, 0.111], ["Ga", 0.3333, 0.1667, 0.111], ["Ga", 0.5, 0.5, 0.111], ["Ga", 0.6667, 0.8333, 0.111], ["Ga", 0.5, 0.0, 0.111], ["Ga", 0.6667, 0.3333, 0.111], ["Ga", 0.8333, 0.6667, 0.111], ["Ga", 0.8333, 0.1667, 0.111], ["N", 0.1667, 0.6667, 0.1246], ["N", 0.3333, 1.0, 0.1246], ["N", 0.1667, 0.1667, 0.1246], ["N", 0.3333, 0.5, 0.1246], ["N", 0.5, 0.8333, 0.1246], ["N", 0.5, 0.3333, 0.1246], ["N", 0.6667, 0.6667, 0.1246], ["N", 0.8333, 1.0, 0.1246], ["N", 0.6667, 0.1667, 0.1246], ["N", 0.8333, 0.5, 0.1246], ["N", 0.0, 0.8333, 0.1246], ["N", 1.0, 0.3333, 0.1246], ["Ga", 0.1667, 0.6667, 0.1665], ["Ga", 0.3333, 1.0, 0.1665], ["Ga", 0.1667, 0.1667, 0.1665], ["Ga", 0.3333, 0.5, 0.1665], ["Ga", 0.5, 0.8333, 0.1665], ["Ga", 0.5, 0.3333, 0.1665], ["Ga", 0.6667, 0.6667, 0.1665], ["Ga", 0.8333, 1.0, 0.1665], ["Ga", 0.6667, 0.1667, 0.1665], ["Ga", 0.8333, 0.5, 0.1665], ["Ga", 0.0, 0.8333, 0.1665], ["Ga", 1.0, 0.3333, 0.1665], ["N", 0.0, 0.5, 0.1801], ["N", 0.1667, 0.8333, 0.1801], ["N", 0.0, 0.0, 0.1801], ["N", 0.1667, 0.3333, 0.1801], ["N", 0.3333, 0.6667, 0.1801], ["N", 0.3333, 0.1667, 0.1801], ["N", 0.5, 0.5, 0.1801], ["N", 0.6667, 0.8333, 0.1801], ["N", 0.5, 0.0, 0.1801], ["N", 0.6667, 0.3333, 0.1801], ["N", 0.8333, 0.6667, 0.1801], ["N", 0.8333, 0.1667, 0.1801], ["Ga", 0.0, 0.5, 0.2219], ["Ga", 0.1667, 0.8333, 0.2219], ["Ga", 0.0, 0.0, 0.2219], ["Ga", 0.1667, 0.3333, 0.2219], ["Ga", 0.3333, 0.6667, 0.2219], ["Ga", 0.3333, 0.1667, 0.2219], ["Ga", 0.5, 0.5, 0.2219], ["Ga", 0.6667, 0.8333, 0.2219], ["Ga", 0.5, 0.0, 0.2219], ["Ga", 0.6667, 0.3333, 0.2219], ["Ga", 0.8333, 0.6667, 0.2219], ["Ga", 0.8333, 0.1667, 0.2219], ["N", 0.1667, 0.6667, 0.2356], ["N", 0.3333, 1.0, 0.2356], ["N", 0.1667, 0.1667, 0.2356], ["N", 0.3333, 0.5, 0.2356], ["N", 0.5, 0.8333, 0.2356], ["N", 0.5, 0.3333, 0.2356], ["N", 0.6667, 0.6667, 0.2356], ["N", 0.8333, 1.0, 0.2356], ["N", 0.6667, 0.1667, 0.2356], ["N", 0.8333, 0.5, 0.2356], ["N", 0.0, 0.8333, 0.2356], ["N", 1.0, 0.3333, 0.2356], ["H", 0.3333, 1.0, 0.2574], ["H", 0.1667, 0.1667, 0.2574], ["H", 0.3333, 0.5, 0.2574], ["H", 0.5, 0.8333, 0.2574], ["H", 0.6667, 0.6667, 0.2574], ["H", 0.6667, 0.1667, 0.2574], ["H", 0.8333, 0.5, 0.2574], ["H", 0.0, 0.8333, 0.2574], ["H", 1.0, 0.3333, 0.2574], ["O", 0.6443, 0.6036, 0.9147], ["B", 0.6572, 0.178, 0.7914], ["Al", 0.9638, 0.8387, 0.8412], ["Al", 0.3718, 0.0262, 0.6549], ["O", 0.9217, 0.0667, 0.7872], ["Al", 0.2458, 0.4819, 0.6644], ["Al", 0.5513, 0.8144, 0.7428], ["O", 0.8998, 0.9718, 0.7279], ["O", 0.1745, 0.4813, 0.8631], ["Al", 0.5389, 0.323, 0.6578], ["Al", 0.9148, 0.4343, 0.7799], ["Al", 0.7927, 0.6656, 0.7959], ["O", 0.0634, 0.5042, 0.8015], ["Al", 0.1111, 0.8126, 0.696], ["O", 0.2246, 0.5648, 0.755], ["Al", 0.9753, 0.4181, 0.7115], ["Al", 0.8448, 0.252, 0.8844], ["O", 0.2861, 0.9458, 0.6883], ["O", 0.4883, 0.0033, 0.9615], ["O", 0.8009, 0.7193, 0.8303], ["O", 0.2226, 0.3367, 0.9586], ["O", 0.1782, 0.3463, 0.6404], ["O", 0.7872, 0.6537, 0.959], ["O", 0.2205, 0.8567, 0.6348], ["O", 0.5445, 0.7741, 0.8256], ["O", 0.4948, 0.5075, 0.963], ["Al", 0.4797, 0.5032, 0.8963], ["B", 0.9077, 0.0674, 0.6501], ["O", 0.8725, 0.566, 0.7873], ["O", 0.1389, 0.7746, 0.7783], ["Al", 0.5378, 0.8323, 0.8619], ["Al", 0.1156, 0.6817, 0.8126], ["O", 0.6179, 0.4602, 0.6866], ["O", 0.4001, 0.729, 0.7205], ["O", 0.9293, 0.9622, 0.6364], ["O", 0.6252, 0.8172, 0.6378], ["O", 0.7231, 0.1943, 0.8565], ["Al", 0.2788, 0.234, 0.9379], ["Al", 0.561, 0.2666, 0.7516], ["O", 0.4433, 0.7976, 0.7726], ["O", 0.9381, 0.4821, 0.7435], ["O", 0.0479, 0.6655, 0.6742], ["O", 0.9906, 0.8661, 0.6885], ["O", 0.6404, 0.9963, 0.6888], ["O", 0.1483, 0.4785, 0.697], ["O", 0.5242, 0.9739, 0.8449], ["Al", 0.6312, 0.4917, 0.9448], ["O", 0.3321, 0.4887, 0.8114], ["O", 0.9801, 0.9523, 0.8684], ["O", 0.9126, 0.8015, 0.7722], ["O", 0.965, 0.1149, 0.6746], ["O", 0.0036, 0.5202, 0.6335], ["Al", 0.4597, 0.8739, 0.8092], ["O", 0.6407, 0.4449, 0.7448], ["O", 0.1279, 0.1073, 0.9157], ["O", 0.3223, 0.0062, 0.912], ["O", 0.0305, 0.024, 0.9613], ["Al", 0.7789, 0.0702, 0.7778], ["Al", 0.5582, 0.5435, 0.7549], ["O", 0.6576, 0.8208, 0.9591], ["O", 0.9882, 0.5177, 0.962], ["O", 0.7027, 0.3736, 0.6387], ["O", 0.8879, 0.9123, 0.9207], ["O", 0.1538, 0.2459, 0.7214], ["O", 0.4908, 0.1707, 0.6793], ["O", 0.395, 0.53, 0.6869], ["Al", 0.8757, 0.8113, 0.6602], ["O", 0.1848, 0.0726, 0.7653], ["O", 0.8384, 0.3591, 0.909], ["O", 0.636, 0.7118, 0.7382], ["O", 0.6234, 0.043, 0.7965], ["B", 0.5853, 0.1011, 0.8591], ["Al", 0.2706, 0.2407, 0.7436], ["Al", 0.7132, 0.1077, 0.7169], ["Al", 0.2867, 0.7568, 0.7455], ["O", 0.6122, 0.1811, 0.7275], ["O", 0.6054, 0.5831, 0.7916], ["Al", 0.1551, 0.6804, 0.6464], ["B", 0.3679, 0.0531, 0.8863], ["Al", 0.8156, 0.7987, 0.7176], ["O", 0.0854, 0.9724, 0.8164], ["O", 0.6833, 0.3727, 0.9582], ["O", 0.5762, 0.2342, 0.7872], ["O", 0.8949, 0.2318, 0.7175], ["Al", 0.1422, 0.1059, 0.8764], ["O", 0.5036, 0.9965, 0.6375], ["O", 0.8549, 0.6618, 0.725], ["O", 0.4006, 0.204, 0.7339], ["O", 0.3555, 0.5422, 0.9115], ["O", 0.2858, 0.6226, 0.9633], ["O", 0.0893, 0.7766, 0.8395], ["O", 0.6859, 0.9918, 0.7459], ["Al", 0.1495, 0.6528, 0.9475], ["O", 0.2632, 0.0391, 0.8661], ["O", 0.1427, 0.6276, 0.9124], ["Al", 0.2639, 0.9641, 0.7726], ["Al", 0.3039, 0.5324, 0.7221], ["O", 0.3802, 0.4397, 0.7455], ["Al", 0.2486, 0.5659, 0.793], ["O", 0.8441, 0.4345, 0.6908], ["Al", 0.5154, 0.6038, 0.8232], ["O", 0.7226, 0.7403, 0.6824], ["O", 0.811, 0.0998, 0.6374], ["Al", 0.9805, 0.683, 0.7536], ["O", 0.5172, 0.4773, 0.6407], ["Al", 0.3392, 0.9887, 0.948], ["Al", 0.2519, 0.6051, 0.8903], ["O", 0.8012, 0.2507, 0.7826], ["Al", 0.8707, 0.5185, 0.6557], ["O", 0.3466, 0.9801, 0.806], ["Al", 0.4221, 0.077, 0.7125], ["O", 0.5032, 0.126, 0.8773], ["B", 0.0124, 0.0125, 0.9335], ["O", 0.2874, 0.7161, 0.8146], ["O", 0.8521, 0.6659, 0.6393], ["O", 0.3221, 0.1355, 0.9611], ["Al", 0.2269, 0.959, 0.8324], ["O", 0.2127, 0.2464, 0.855], ["O", 0.3831, 0.7598, 0.8781], ["Al", 0.6319, 0.9649, 0.6533], ["O", 0.4236, 0.3443, 0.916], ["Al", 0.8484, 0.9713, 0.887], ["Al", 0.8398, 0.3628, 0.9454], ["Al", 0.7404, 0.761, 0.9377], ["Al", 0.5644, 0.5799, 0.6733], ["Al", 0.9861, 0.1321, 0.7113], ["O", 0.4646, 0.5165, 0.8579], ["O", 0.1913, 0.824, 0.9607], ["O", 0.2857, 0.635, 0.6414], ["Al", 0.3453, 0.5148, 0.9485], ["O", 0.8394, 0.2223, 0.9613], ["O", 0.6808, 0.8559, 0.8802], ["O", 0.3603, 0.9535, 0.7437], ["O", 0.9168, 0.1477, 0.8872], ["Al", 0.0138, 0.9829, 0.7825], ["Al", 0.2705, 0.4167, 0.848], ["O", 0.3855, 0.1761, 0.6356], ["O", 0.1265, 0.7416, 0.7281], ["Al", 0.7464, 0.4886, 0.7129]]}, "structure_after_r2scan": {"lattice_angstrom": [[9.567, 5.524, 0.0], [-9.567, 5.524, 0.0], [0.0, 0.0, 46.807]], "sites_fractional": [["Ga", 0.999, 0.4967, 0.5954], ["Ga", 0.1752, 0.8415, 0.5966], ["Ga", 0.9942, 0.9963, 0.5978], ["Ga", 0.1696, 0.3353, 0.6027], ["Ga", 0.3327, 0.663, 0.6012], ["Ga", 0.3388, 0.1715, 0.5985], ["Ga", 0.5039, 0.4986, 0.602], ["Ga", 0.6619, 0.8304, 0.5999], ["Ga", 0.4986, 0.9992, 0.5982], ["Ga", 0.6719, 0.3376, 0.5999], ["Ga", 0.8352, 0.6648, 0.5994], ["Ga", 0.8324, 0.1608, 0.5985], ["N", 0.1699, 0.6679, 0.5852], ["N", 0.3385, 0.0063, 0.5838], ["N", 0.1655, 0.1658, 0.5874], ["N", 0.3374, 0.5001, 0.5873], ["N", 0.4946, 0.8298, 0.5857], ["N", 0.5056, 0.3375, 0.5854], ["N", 0.6684, 0.6662, 0.5869], ["N", 0.829, 0.9953, 0.5842], ["N", 0.6691, 0.1682, 0.5865], ["N", 0.8339, 0.5013, 0.5843], ["N", 0.0019, 0.8334, 0.586], ["N", 0.0003, 0.3281, 0.5861], ["Ga", 0.1685, 0.6673, 0.5436], ["Ga", 0.3347, 0.0015, 0.543], ["Ga", 0.1668, 0.1673, 0.5447], ["Ga", 0.3344, 0.5002, 0.5451], ["Ga", 0.4988, 0.8322, 0.5441], ["Ga", 0.5013, 0.3348, 0.5441], ["Ga", 0.6662, 0.6662, 0.5447], ["Ga", 0.832, 0.999, 0.5433], ["Ga", 0.6671, 0.1675, 0.5442], ["Ga", 0.8325, 0.5002, 0.5432], ["Ga", 0.9997, 0.833, 0.5438], ["Ga", 0.0005, 0.3316, 0.5441], ["N", 0.0, 0.5, 0.5303], ["N", 0.1667, 0.8333, 0.5303], ["N", 0.0, 0.0, 0.5303], ["N", 0.1667, 0.3333, 0.5303], ["N", 0.3333, 0.6667, 0.5303], ["N", 0.3333, 0.1667, 0.5303], ["N", 0.5, 0.5, 0.5303], ["N", 0.6667, 0.8333, 0.5303], ["N", 0.5, 0.0, 0.5303], ["N", 0.6667, 0.3333, 0.5303], ["N", 0.8333, 0.6667, 0.5303], ["N", 0.8333, 0.1667, 0.5303], ["Ga", 0.0, 0.5, 0.4885], ["Ga", 0.1667, 0.8333, 0.4885], ["Ga", 0.0, 0.0, 0.4885], ["Ga", 0.1667, 0.3333, 0.4885], ["Ga", 0.3333, 0.6667, 0.4885], ["Ga", 0.3333, 0.1667, 0.4885], ["Ga", 0.5, 0.5, 0.4885], ["Ga", 0.6667, 0.8333, 0.4885], ["Ga", 0.5, 0.0, 0.4885], ["Ga", 0.6667, 0.3333, 0.4885], ["Ga", 0.8333, 0.6667, 0.4885], ["Ga", 0.8333, 0.1667, 0.4885], ["N", 0.1667, 0.6667, 0.4748], ["N", 0.3333, 1.0, 0.4748], ["N", 0.1667, 0.1667, 0.4748], ["N", 0.3333, 0.5, 0.4748], ["N", 0.5, 0.8333, 0.4748], ["N", 0.5, 0.3333, 0.4748], ["N", 0.6667, 0.6667, 0.4748], ["N", 0.8333, 1.0, 0.4748], ["N", 0.6667, 0.1667, 0.4748], ["N", 0.8333, 0.5, 0.4748], ["N", 0.0, 0.8333, 0.4748], ["N", 1.0, 0.3333, 0.4748], ["Ga", 0.1667, 0.6667, 0.433], ["Ga", 0.3333, 1.0, 0.433], ["Ga", 0.1667, 0.1667, 0.433], ["Ga", 0.3333, 0.5, 0.433], ["Ga", 0.5, 0.8333, 0.433], ["Ga", 0.5, 0.3333, 0.433], ["Ga", 0.6667, 0.6667, 0.433], ["Ga", 0.8333, 1.0, 0.433], ["Ga", 0.6667, 0.1667, 0.433], ["Ga", 0.8333, 0.5, 0.433], ["Ga", 0.0, 0.8333, 0.433], ["Ga", 1.0, 0.3333, 0.433], ["N", 0.0, 0.5, 0.4193], ["N", 0.1667, 0.8333, 0.4193], ["N", 0.0, 0.0, 0.4193], ["N", 0.1667, 0.3333, 0.4193], ["N", 0.3333, 0.6667, 0.4193], ["N", 0.3333, 0.1667, 0.4193], ["N", 0.5, 0.5, 0.4193], ["N", 0.6667, 0.8333, 0.4193], ["N", 0.5, 0.0, 0.4193], ["N", 0.6667, 0.3333, 0.4193], ["N", 0.8333, 0.6667, 0.4193], ["N", 0.8333, 0.1667, 0.4193], ["Ga", 0.0, 0.5, 0.3775], ["Ga", 0.1667, 0.8333, 0.3775], ["Ga", 0.0, 0.0, 0.3775], ["Ga", 0.1667, 0.3333, 0.3775], ["Ga", 0.3333, 0.6667, 0.3775], ["Ga", 0.3333, 0.1667, 0.3775], ["Ga", 0.5, 0.5, 0.3775], ["Ga", 0.6667, 0.8333, 0.3775], ["Ga", 0.5, 0.0, 0.3775], ["Ga", 0.6667, 0.3333, 0.3775], ["Ga", 0.8333, 0.6667, 0.3775], ["Ga", 0.8333, 0.1667, 0.3775], ["N", 0.1667, 0.6667, 0.3638], ["N", 0.3333, 1.0, 0.3638], ["N", 0.1667, 0.1667, 0.3638], ["N", 0.3333, 0.5, 0.3638], ["N", 0.5, 0.8333, 0.3638], ["N", 0.5, 0.3333, 0.3638], ["N", 0.6667, 0.6667, 0.3638], ["N", 0.8333, 1.0, 0.3638], ["N", 0.6667, 0.1667, 0.3638], ["N", 0.8333, 0.5, 0.3638], ["N", 0.0, 0.8333, 0.3638], ["N", 1.0, 0.3333, 0.3638], ["H", 0.3333, 1.0, 0.342], ["H", 0.1667, 0.1667, 0.342], ["H", 0.3333, 0.5, 0.342], ["H", 0.5, 0.8333, 0.342], ["H", 0.6667, 0.6667, 0.342], ["H", 0.6667, 0.1667, 0.342], ["H", 0.8333, 0.5, 0.342], ["H", 0.0, 0.8333, 0.342], ["H", 1.0, 0.3333, 0.342], ["Ga", 0.9967, 0.498, 0.0013], ["Ga", 0.1663, 0.8328, 0.0008], ["Ga", 0.9981, 0.0007, 0.0003], ["Ga", 0.17, 0.3304, 0.9993], ["Ga", 0.33, 0.6669, 0.0023], ["Ga", 0.3319, 0.1625, 0.0015], ["Ga", 0.5011, 0.5044, 0.0033], ["Ga", 0.6651, 0.8334, 0.9979], ["Ga", 0.5025, 0.0002, 0.9996], ["Ga", 0.6649, 0.3325, 0.9986], ["Ga", 0.8271, 0.6634, 0.9982], ["Ga", 0.8324, 0.1721, 0.9978], ["N", 0.1629, 0.6661, 0.0147], ["N", 0.3317, 0.9976, 0.0146], ["N", 0.1665, 0.1654, 0.0141], ["N", 0.3311, 0.4991, 0.0145], ["N", 0.4994, 0.8318, 0.0136], ["N", 0.499, 0.3328, 0.0132], ["N", 0.6682, 0.6701, 0.0146], ["N", 0.8323, 0.0039, 0.0123], ["N", 0.6655, 0.1691, 0.0137], ["N", 0.8296, 0.4994, 0.0136], ["N", 0.9964, 0.8309, 0.0121], ["N", 0.006, 0.3348, 0.0132], ["Ga", 0.1659, 0.6666, 0.0559], ["Ga", 0.3336, 0.9995, 0.0557], ["Ga", 0.1666, 0.1669, 0.0556], ["Ga", 0.3323, 0.4994, 0.0559], ["Ga", 0.5009, 0.8337, 0.0551], ["Ga", 0.5007, 0.3329, 0.0553], ["Ga", 0.6679, 0.6684, 0.0556], ["Ga", 0.8326, 0.0009, 0.0544], ["Ga", 0.6667, 0.1673, 0.055], ["Ga", 0.8322, 0.5001, 0.0551], ["Ga", 0.999, 0.8324, 0.0547], ["Ga", 0.0009, 0.333, 0.0549], ["N", 0.0, 0.5, 0.0692], ["N", 0.1667, 0.8333, 0.0692], ["N", 0.0, 0.0, 0.0692], ["N", 0.1667, 0.3333, 0.0692], ["N", 0.3333, 0.6667, 0.0692], ["N", 0.3333, 0.1667, 0.0692], ["N", 0.5, 0.5, 0.0692], ["N", 0.6667, 0.8333, 0.0692], ["N", 0.5, 0.0, 0.0692], ["N", 0.6667, 0.3333, 0.0692], ["N", 0.8333, 0.6667, 0.0692], ["N", 0.8333, 0.1667, 0.0692], ["Ga", 0.0, 0.5, 0.111], ["Ga", 0.1667, 0.8333, 0.111], ["Ga", 0.0, 0.0, 0.111], ["Ga", 0.1667, 0.3333, 0.111], ["Ga", 0.3333, 0.6667, 0.111], ["Ga", 0.3333, 0.1667, 0.111], ["Ga", 0.5, 0.5, 0.111], ["Ga", 0.6667, 0.8333, 0.111], ["Ga", 0.5, 0.0, 0.111], ["Ga", 0.6667, 0.3333, 0.111], ["Ga", 0.8333, 0.6667, 0.111], ["Ga", 0.8333, 0.1667, 0.111], ["N", 0.1667, 0.6667, 0.1246], ["N", 0.3333, 1.0, 0.1246], ["N", 0.1667, 0.1667, 0.1246], ["N", 0.3333, 0.5, 0.1246], ["N", 0.5, 0.8333, 0.1246], ["N", 0.5, 0.3333, 0.1246], ["N", 0.6667, 0.6667, 0.1246], ["N", 0.8333, 1.0, 0.1246], ["N", 0.6667, 0.1667, 0.1246], ["N", 0.8333, 0.5, 0.1246], ["N", 0.0, 0.8333, 0.1246], ["N", 1.0, 0.3333, 0.1246], ["Ga", 0.1667, 0.6667, 0.1665], ["Ga", 0.3333, 1.0, 0.1665], ["Ga", 0.1667, 0.1667, 0.1665], ["Ga", 0.3333, 0.5, 0.1665], ["Ga", 0.5, 0.8333, 0.1665], ["Ga", 0.5, 0.3333, 0.1665], ["Ga", 0.6667, 0.6667, 0.1665], ["Ga", 0.8333, 1.0, 0.1665], ["Ga", 0.6667, 0.1667, 0.1665], ["Ga", 0.8333, 0.5, 0.1665], ["Ga", 0.0, 0.8333, 0.1665], ["Ga", 1.0, 0.3333, 0.1665], ["N", 0.0, 0.5, 0.1801], ["N", 0.1667, 0.8333, 0.1801], ["N", 0.0, 0.0, 0.1801], ["N", 0.1667, 0.3333, 0.1801], ["N", 0.3333, 0.6667, 0.1801], ["N", 0.3333, 0.1667, 0.1801], ["N", 0.5, 0.5, 0.1801], ["N", 0.6667, 0.8333, 0.1801], ["N", 0.5, 0.0, 0.1801], ["N", 0.6667, 0.3333, 0.1801], ["N", 0.8333, 0.6667, 0.1801], ["N", 0.8333, 0.1667, 0.1801], ["Ga", 0.0, 0.5, 0.2219], ["Ga", 0.1667, 0.8333, 0.2219], ["Ga", 0.0, 0.0, 0.2219], ["Ga", 0.1667, 0.3333, 0.2219], ["Ga", 0.3333, 0.6667, 0.2219], ["Ga", 0.3333, 0.1667, 0.2219], ["Ga", 0.5, 0.5, 0.2219], ["Ga", 0.6667, 0.8333, 0.2219], ["Ga", 0.5, 0.0, 0.2219], ["Ga", 0.6667, 0.3333, 0.2219], ["Ga", 0.8333, 0.6667, 0.2219], ["Ga", 0.8333, 0.1667, 0.2219], ["N", 0.1667, 0.6667, 0.2356], ["N", 0.3333, 1.0, 0.2356], ["N", 0.1667, 0.1667, 0.2356], ["N", 0.3333, 0.5, 0.2356], ["N", 0.5, 0.8333, 0.2356], ["N", 0.5, 0.3333, 0.2356], ["N", 0.6667, 0.6667, 0.2356], ["N", 0.8333, 1.0, 0.2356], ["N", 0.6667, 0.1667, 0.2356], ["N", 0.8333, 0.5, 0.2356], ["N", 0.0, 0.8333, 0.2356], ["N", 1.0, 0.3333, 0.2356], ["H", 0.3333, 1.0, 0.2574], ["H", 0.1667, 0.1667, 0.2574], ["H", 0.3333, 0.5, 0.2574], ["H", 0.5, 0.8333, 0.2574], ["H", 0.6667, 0.6667, 0.2574], ["H", 0.6667, 0.1667, 0.2574], ["H", 0.8333, 0.5, 0.2574], ["H", 0.0, 0.8333, 0.2574], ["H", 1.0, 0.3333, 0.2574], ["O", 0.6447, 0.61, 0.9146], ["B", 0.6553, 0.177, 0.7918], ["Al", 0.9659, 0.8383, 0.8422], ["Al", 0.3709, 0.0274, 0.6555], ["O", 0.9168, 0.0631, 0.7892], ["Al", 0.2417, 0.4803, 0.6652], ["Al", 0.5482, 0.8144, 0.7431], ["O", 0.897, 0.9712, 0.729], ["O", 0.17, 0.4775, 0.8633], ["Al", 0.5378, 0.3232, 0.6584], ["Al", 0.9133, 0.434, 0.7803], ["Al", 0.792, 0.6651, 0.7969], ["O", 0.0612, 0.5038, 0.8023], ["Al", 0.1073, 0.8132, 0.6964], ["O", 0.2221, 0.5644, 0.7558], ["Al", 0.9714, 0.4173, 0.7119], ["Al", 0.8487, 0.2521, 0.885], ["O", 0.2818, 0.9479, 0.6887], ["O", 0.4899, 0.0012, 0.9618], ["O", 0.8036, 0.7182, 0.8314], ["O", 0.226, 0.3353, 0.9593], ["O", 0.1726, 0.3449, 0.641], ["O", 0.7837, 0.6501, 0.9591], ["O", 0.2211, 0.8577, 0.6353], ["O", 0.5457, 0.7746, 0.8254], ["O", 0.4953, 0.5151, 0.9636], ["Al", 0.4819, 0.5072, 0.8965], ["B", 0.9112, 0.0712, 0.6509], ["O", 0.87, 0.5648, 0.7876], ["O", 0.1387, 0.7732, 0.7788], ["Al", 0.5417, 0.8326, 0.8617], ["Al", 0.1163, 0.682, 0.8132], ["O", 0.6141, 0.4589, 0.6874], ["O", 0.3962, 0.7281, 0.721], ["O", 0.933, 0.9662, 0.6372], ["O", 0.6313, 0.8252, 0.6381], ["O", 0.7264, 0.1878, 0.8573], ["Al", 0.286, 0.2363, 0.9386], ["Al", 0.5577, 0.2664, 0.7523], ["O", 0.4407, 0.7989, 0.7728], ["O", 0.9364, 0.4816, 0.744], ["O", 0.0468, 0.6668, 0.6746], ["O", 0.9828, 0.8624, 0.6894], ["O", 0.6389, 0.9973, 0.6894], ["O", 0.1442, 0.4775, 0.6976], ["O", 0.5189, 0.9709, 0.8458], ["Al", 0.6201, 0.4856, 0.9436], ["O", 0.3302, 0.4871, 0.812], ["O", 0.985, 0.9542, 0.8693], ["O", 0.9132, 0.8018, 0.7734], ["O", 0.9641, 0.1139, 0.676], ["O", 0.0019, 0.5226, 0.6338], ["Al", 0.4583, 0.8735, 0.8094], ["O", 0.637, 0.4442, 0.7455], ["O", 0.1353, 0.1097, 0.9164], ["O", 0.3285, 0.0104, 0.9124], ["O", 0.0354, 0.0255, 0.9619], ["Al", 0.7768, 0.0696, 0.7785], ["Al", 0.5567, 0.5446, 0.7556], ["O", 0.6671, 0.8276, 0.9597], ["O", 0.9884, 0.5207, 0.9619], ["O", 0.7015, 0.3751, 0.6392], ["O", 0.8932, 0.9151, 0.9212], ["O", 0.1478, 0.2475, 0.7237], ["O", 0.4891, 0.1712, 0.6799], ["O", 0.3902, 0.5272, 0.6877], ["Al", 0.8699, 0.8115, 0.6606], ["O", 0.1828, 0.0737, 0.7664], ["O", 0.8396, 0.3607, 0.9088], ["O", 0.6336, 0.7124, 0.7391], ["O", 0.6224, 0.0429, 0.7976], ["B", 0.5873, 0.0996, 0.8596], ["Al", 0.2683, 0.2421, 0.7446], ["Al", 0.7091, 0.1075, 0.7177], ["Al", 0.2829, 0.7567, 0.746], ["O", 0.6086, 0.181, 0.7282], ["O", 0.6047, 0.5826, 0.7924], ["Al", 0.1539, 0.6813, 0.6469], ["B", 0.3732, 0.0563, 0.8865], ["Al", 0.8144, 0.7993, 0.7179], ["O", 0.0862, 0.9733, 0.8174], ["O", 0.6808, 0.3734, 0.9582], ["O", 0.5749, 0.2342, 0.7878], ["O", 0.8903, 0.2313, 0.7182], ["Al", 0.147, 0.1057, 0.8772], ["O", 0.5043, 0.9992, 0.6381], ["O", 0.8502, 0.6608, 0.7261], ["O", 0.3969, 0.204, 0.7346], ["O", 0.3474, 0.5303, 0.9117], ["O", 0.2844, 0.6218, 0.9635], ["O", 0.0925, 0.7779, 0.8403], ["O", 0.6826, 0.9922, 0.7466], ["Al", 0.1501, 0.6542, 0.9473], ["O", 0.268, 0.0402, 0.8664], ["O", 0.1457, 0.6306, 0.9122], ["Al", 0.2611, 0.9638, 0.7729], ["Al", 0.3, 0.5315, 0.7231], ["O", 0.378, 0.4403, 0.7467], ["Al", 0.2459, 0.5642, 0.7936], ["O", 0.8417, 0.436, 0.6912], ["Al", 0.5132, 0.6029, 0.8234], ["O", 0.7173, 0.7383, 0.6831], ["O", 0.8155, 0.1061, 0.6382], ["Al", 0.9777, 0.6829, 0.7543], ["O", 0.5145, 0.4774, 0.6413], ["Al", 0.3426, 0.9893, 0.9483], ["Al", 0.2502, 0.601, 0.8902], ["O", 0.7996, 0.2501, 0.7831], ["Al", 0.8697, 0.5202, 0.6563], ["O", 0.3459, 0.9796, 0.8059], ["Al", 0.4187, 0.0776, 0.7131], ["O", 0.5089, 0.13, 0.8779], ["B", 0.0177, 0.0145, 0.9341], ["O", 0.2872, 0.7148, 0.8153], ["O", 0.8501, 0.6671, 0.6398], ["O", 0.3267, 0.1363, 0.9617], ["Al", 0.229, 0.9601, 0.8326], ["O", 0.2219, 0.2503, 0.8572], ["O", 0.3906, 0.7496, 0.8789], ["Al", 0.6349, 0.9709, 0.6538], ["O", 0.4419, 0.3546, 0.9188], ["Al", 0.8543, 0.9757, 0.8877], ["Al", 0.8383, 0.3663, 0.9452], ["Al", 0.7439, 0.7618, 0.9381], ["Al", 0.5596, 0.5772, 0.6743], ["Al", 0.9821, 0.1319, 0.7127], ["O", 0.4652, 0.5174, 0.8583], ["O", 0.1938, 0.8253, 0.9609], ["O", 0.2837, 0.6342, 0.642], ["Al", 0.3429, 0.5134, 0.9488], ["O", 0.8384, 0.2282, 0.962], ["O", 0.6874, 0.8654, 0.8799], ["O", 0.3569, 0.9537, 0.7439], ["O", 0.925, 0.1526, 0.8889], ["Al", 0.0121, 0.9831, 0.7837], ["Al", 0.2701, 0.4168, 0.8486], ["O", 0.3844, 0.1766, 0.6361], ["O", 0.1225, 0.7433, 0.7287], ["Al", 0.7432, 0.4885, 0.7136]]}, "definitions": "The barrier for holes is the channel's valence edge less the insulator's, and that for electrons is the insulator's conduction edge less the channel's. By our own rule, the glass's valence edge passes over one filled level for every 20 anions, which in oxides usually puts it 0.2 to 0.7 eV under the highest, and with nitrogen can put it further. Its conduction edge passes over up to as many empty levels that are spread over fewer than ten atoms.", "run_times": ["r²SCAN and HSE06 on the channel's crystal (4 atoms): 11 s on 16 vCPUs (Intel Xeon).", "melt, quench and vibrations of the glass with PET-MAD, 6 runs (125 atoms): 1,231 to 2,042 s each on 4 vCPUs (AMD EPYC, Intel Xeon).", "r²SCAN relaxation of the glass in the DFT code, 6 runs (125 atoms): 107 to 1,003 s each on 16 vCPUs (AMD EPYC, Intel Xeon).", "levels of the glass in the DFT code, once with HSE06 and twice with dielectric-dependent PBE0, 6 runs (125 atoms): 132 to 288 s each on 16 vCPUs (AMD EPYC, Intel Xeon).", "melt and quench of the insulator on the channel with PET-MAD, 10 runs (307 atoms): 722 to 2,619 s each on 16 vCPUs (AMD EPYC, Intel Xeon).", "r²SCAN relaxation of the stack in the DFT code, 10 runs (397 atoms): 293 to 1,126 s each on 16 vCPUs (AMD EPYC, Intel Xeon)."]}